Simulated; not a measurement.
{"formula": "Ag2PO3F", "space_group": "C2/c", "property": "point defect", "of": {"defect": "Cl on O's site", "site": ["O", "8f", 0.1539, 0.1491, 0.1146]}, "method": {"name": "r²SCAN supercell at one k-point, searched from several starting structures in PBEsol, relaxed in VASP, given its energies by single points in our DFT code, corrected for its size, and set against HSE06's band edges", "program": "VASP 6.6.1 for the supercells' structures, with our DFT code for their energies, our DFT code for the band edges and the permittivity, and pydefect 0.10.1 for the correction", "known_error": "Twenty donors' levels were 0.15 eV from measured ones on average, but the seven deeper than 0.1 eV were 0.4 off and the worst 1.4; formation energies were 0.5 eV off for Schottky and Frenkel pairs, nearly all in halides, and a like calculation of neutral oxygen vacancies was 0.8 eV off. All those tests but the oxygen vacancies' had VASP's energies for the supercells, and not our DFT code's. The cells weren't relaxed again in our DFT code, which would usually change the energies only slightly. A capture's relaxation and emission peak are more sensitive to that."}, "notes": ["The remaining notes are on the crystal's structure and ground state.", "r²SCAN puts Cu's and Ag's filled d levels too high, so such a compound's gap is typically 0.8 to 1.5 eV too narrow, and can close."], "caution": "Some of these results are doubtful; see the notes after them.", "values": {"host_band_gap_eV": 2.67, "stable_charges": [1, -1], "transition_levels": [{"charges": "+1/-1", "above_valence_band_eV": 2.1, "below_conduction_band_eV": 0.57}], "formation_energy_with_fermi_level_at_valence_band_top_eV": {"+1": 0.68, "0": 3.09, "-1": 4.88}, "formation_energy_with_fermi_level_in_mid_gap_eV": 2.01, "growth_for_these_energies": {"favours_the_defect": "most", "chemical_potentials_from_elements_at_0_K_eV": {"Cl": -1.28, "O": -1.33}, "in_equilibrium_with": ["elemental Ag", "solid Ag₃PO₄ (structure by analogy)", "solid AgCl from the Materials Project", "solid AgPO₃ from the Materials Project"]}, "capture_of_a_carrier": {"charge_before": -1, "captures": "hole", "zero_phonon_line_eV": 1.79, "relaxation_energy_eV": null, "mean_phonon_energy_meV": null, "huang_rhys_factor": null, "classical_barrier_to_nonradiative_capture_eV": null, "emission_peak_if_radiative_eV": null, "emission_width_at_300_K_eV": null}}, "structure": {"cell": {"a": 9.35, "b": 5.446, "c": 14.825, "beta": 84.83}, "sites": [["Ag", "4a", 0, 0, 0], ["Ag", "4e", 0, 0.0336, 0.25], ["Ag", "8f", 0.1255, 0.4466, 0.6768], ["P", "8f", 0.1947, 0.4506, 0.883], ["O", "8f", 0.0802, 0.2547, 0.8751], ["O", "8f", 0.1539, 0.1491, 0.1146], ["O", "8f", 0.1839, 0.3364, 0.3176], ["F", "8f", 0.1571, 0.4339, 0.4805]], "relaxed_in": "r²SCAN", "starting_structure": "a measured one from the Crystallography Open Database"}, "ground_state": {"method": "r²SCAN", "program": "our DFT code", "energy_above_hull_meV_per_atom": 4, "magnetic_order": "none"}, "notes_on_the_results": {"notes": ["Charges from +1 to −1 were calculated, in a supercell of 112 atoms whose images lie 10.8 Å apart. There, at one mean-value k-point, away from Γ, VASP relaxed 13 defect structures with PBEsol, and then, with r²SCAN, the best at each charge that the defect held. A relaxation stops, often at its first step in the second functional, once it is predicted to gain under 4 meV more in the first or 8 meV in the second, and that gain is counted. One that runs out of steps may have up to 50 meV left. The size correction (after Kumagai and Oba) uses a static permittivity of 7.5 to 9.1 by axis. Of three sites it is on the one that is lowest at a charge of +1, by 0.01 and 0.07 eV in PBEsol. Its other charges were started only there, and on another site its levels may differ.", "Aligned by the mean electrostatic potential, HSE06's valence-band top lies 0.93 eV below r²SCAN's, and its conduction-band bottom 0.41 eV above r²SCAN's, whose gap is 1.33 eV with the supercell's settings. Unless it is said below, a deep level stays put while those edges move, so its depth changes by that edge's shift.", "The formation energies and levels are from single points in our DFT code with r²SCAN, at the same k-point, on the structures that VASP relaxed: the perfect cell's and the defect's at charges of +1, 0 and −1. The elements' energies are our DFT code's too, as the chemical potentials are. The structures, the spins, the orbitals that decide which states count and the relaxation that follows a capture are VASP's. So are r²SCAN's own gap and band edges above, and the energy by which the perfect crystal traps a carrier, which therefore compares only roughly with the energies here.", "The level (+1/−1) takes more than one electron at once (negative U), and there the charge 0 lies 0.31 eV higher.", "At a charge of +1, it has 1 P at 2.05 Å and 3 Ag at 2.64 to 2.73 Å, where O had 1 P at 1.52 Å and 3 Ag at 2.39 to 2.46 Å, and lies 0.3 Å off the site. At a charge of −1, it has 3 Ag at 2.35 to 2.49 Å, where O had 1 P at 1.52 Å and 3 Ag at 2.39 to 2.46 Å (of which 1 P is now 3.23 Å away), and lies 0.8 Å off the site, and one P atom has moved 1.0 Å away from the defect's site.", "These energies put the crystal 4 meV per atom above its competing phases of other formulas, which is within the functional's error, so it is taken as level with them, which narrows the chemical potentials' range or fixes them.", "At a charge of −1 the defect can capture a hole from the valence-band top, which frees 1.79 eV. The energy that the atoms then give to phonons is uncertain, since before they move the captured carrier may lie partly in a band, so it isn't given, and nor is what follows from it. Any error in HSE06's gap passes into these energies. This capture is at the level (0/−1), 1.79 eV above the valence-band top and 0.88 eV below the conduction-band bottom. That isn't among the levels above, since the state at a charge of 0 misses being stable by 0.31 eV where it comes nearest. In that state, with one unpaired electron and 63% of the atoms' spin on one Ag, two O and one P, it has 3 Ag at 2.40 to 2.47 Å, where O had 1 P at 1.52 Å and 3 Ag at 2.39 to 2.46 Å (of which 1 P is now 3.16 Å away), and lies 0.8 Å off the site, and one P atom has moved 0.9 Å away from the defect's site. The hole is taken from its band's edge, though by this method it first traps itself in this crystal, by 0.93 eV, which would lower the zero-phonon line by as much.", "Cl₂, F₂ and O₂ are taken as no richer than at 1000 K and 1 bar, and all else is at 0 K. The supercell's shape and volume were held, and the strain around this Cl reaches its images, so the formation energies may be too high or too low.", "Only the nearest neighbours are listed, so longer bonds may be left out. HSE06 often makes so wide a gap too narrow, by a few tenths of an eV or, in the widest, by over 2 eV, so levels may lie further from one edge or both than is given, and one just inside the true gap may be missed. The edges' error also passes into the formation energies of charged states, and of those with a shallow or localised carrier."]}, "run_times": {"this_property": ["Our DFT code, r²SCAN single point (28 atoms, 24 k-points): 15 s on 4 vCPUs (AMD EPYC).", "Our DFT code, HSE06 single point with band energies (28 atoms, 42 k-points, bands at 2 k-points): 7.6 min on 16 vCPUs (AMD EPYC).", "Our DFT code, r²SCAN single point with band energies (28 atoms, 54 k-points, bands at 4 k-points): 11 s on 16 vCPUs (AMD EPYC).", "Our DFT code, r²SCAN DFPT Γ-point phonons, permittivity and Born charges with their ground state (28 atoms, 72 k-points, further k-points of its own for the field's response): 6.0 min on 16 vCPUs (AMD EPYC).", "pydefect, finite-size charge corrections, 13 runs: 2 to 4 s each on 4 vCPUs, summing to 34 s.", "Our DFT code, r²SCAN single point, 4 runs (112 atoms, 1 k-point): from 97 s (spin-polarised) to 2.6 min (charged cell) on 4 vCPUs (Intel Xeon), summing to 8.1 min.", "Its runs, timed or not, include those on the perfect crystal, and any on an element, but not those behind its hull of competing phases."]}}